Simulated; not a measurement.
{"fragment": "CH3CO", "formula": "C2H3O", "face": "RhAl(110)", "about": "Part of a network of reactions for the thermal atomic layer deposition of RhAl on itself. The slab was cut from the crystal at rev-vdW-DF2's lattice (a = 2.990 Å), and is 6.4 Å thick, with its lowest 50% of atoms held and Al and Rh outermost. In rev-vdW-DF2 it had the lowest surface energy of 8 endings of 5 low-index faces that aren't polar, each in its smallest cell, at chemical potentials midway between those of the film's equilibria with its two neighbouring solids. In rev-vdW-DF2's tests of this slab with Cl, CO and an adatom, a finer k-mesh than the energies' moved an energy of adsorption by up to 0.04 eV (2.3%), a wider cell (where the site was the same) by 0.009 eV (0.5%), and more held layers by 0.06 eV (3.7%), where the percentages are of those energies' mean size.", "method": "Plane-wave PAW DFT. rev-vdW-DF2 made the structures and vibrations, from starts that learned potentials proposed, and r²SCAN+rVV10, optB88-vdW and RPBE are single points on those structures. optB88-vdW is close kin to rev-vdW-DF2, so their agreement shows little, and RPBE has no dispersion, so it binds large fragments too weakly. A star marks what is adsorbed. Each fragment is alone in its cell on a clean face, where a film that grows is crowded and rough. Energies are electronic, with no zero-point energy unless they say so. The slab is Al32Rh32, with its lowest 32 atoms held, in a cell of 1.01 nm² by 22.5 Å, with a dipole correction. Its k-mesh is 2×2 shifted for structures and 3×3 for energies, which are extrapolated from a Gaussian smearing of 0.2 eV. Each energy had a search for lower electronic states. rev-vdW-DF2's also tested for a magnet, and the other methods have spin only where it found one. Free molecules and solids were relaxed in rev-vdW-DF2 too, in cells and meshes of their own, and each method has one cutoff for them and the slab. Atoms count as bonded within 1.22 times the sum of their covalent radii plus 0.1 Å, and hollows of different stacking aren't told apart. Wavenumbers are with the slab held still, so by the reduced mass the stretch of a bond to one of its atoms is too low, by up to about half where that atom is much the lighter.", "search": "The learned potential PET-MAD relaxed 112 starts, which were made by docking it at random sites. It then tried 64 changes to the lowest. Another learned potential relaxed 144 more starts. DFT relaxed 2 of the proposed structures.", "known_errors": ["Against 9 binding energies of H, O and small molecules on Ru, Rh and Ir, derived from measurements, the mean absolute error was 0.33 eV (29% of the mean size) in rev-vdW-DF2, 0.49 (43%) in r²SCAN+rVV10, 0.33 (29%) in optB88-vdW and 0.29 (25%) in RPBE. In rev-vdW-DF2, all of them were too strong. RPBE's error is mostly that of NH₃ and two alkanes, which it binds too weakly or not at all. In rev-vdW-DF2, 7 differences between them of over 0.2 eV (0.61 on average) were 25% off, and 100% had the right sign. So rev-vdW-DF2 missed our pass mark (0.2 eV and 25%, with differences under 50% off and 85% right in sign). Trends between faces are barely tested. No measured case had a halogen, a precursor or a large ligand, or was on Mo or a compound.", "A random 75 early fragments were searched again, about three times as hard and from another seed. In rev-vdW-DF2 that found a state over 0.1 eV lower (3% of a mean formation energy) in 6 of them, by at most 0.8 eV. The larger ones among them had had about 50 to 65 starts on PET-MAD, where later ones have 112."], "first_starts_that_became_something_else_on_PET-MAD": {"CH2CO* + H*": 5}, "formation_energy_eV": {"reaction": "2 CH4(g) + H2O(g) → CH3CO* + 3.5 H2(g)", "rev-vdW-DF2": 1.54, "r²SCAN+rVV10": 1.74, "optB88-vdW": 1.46, "RPBE": 2.39, "range": "0.93 eV, 52% of their mean size (0.28 eV without RPBE)", "signs": "agree"}, "in_rev-vdW-DF2": {"bonded": "C to 1 Al and 1 Rh; O to 1 Al", "bonds_to_the_slab_Å": {"C5–Rh(s)": [2.0], "C5–Al(s)": [2.53], "O6–Al(s)": [1.92]}, "own_bonds_Å": {"C1–H2": 1.1, "C1–H3": 1.1, "C1–H4": 1.1, "C1–C5": 1.5, "C5–O6": 1.28}, "bader_charge_e": -0.55, "bader_charges_e": {"C1": 0.0, "H2": 0.03, "H3": 0.03, "H4": 0.04, "C5": 0.61, "O6": -1.27}, "work_function_eV": {"clean": 5.05, "with_it": 4.69}, "d_band_centre_of_the_bonded_atoms_when_clean_eV": -1.61, "largest_move_of_a_slab_atom_Å": 0.19, "poses_and_their_eV_above_it_on_the_structures_mesh": [["C to 1 Al and 1 Rh; O to 1 Al", 0.0], ["C to 1 Rh; O to 1 Rh", 0.38]], "structure_Å": "C1 0.00 0.00 3.05; H2 -0.78 0.77 3.00; H3 0.63 0.14 3.94; H4 -0.53 -0.97 3.10; C5 0.83 0.01 1.80; O6 2.10 0.02 1.98; Al(s) 2.78 0.00 0.18; Rh(s) 0.08 0.08 -0.05"}, "run_times": ["a search for a fragment's poses with the learned potential PET-MAD (70 atoms): 382 s on 16 vCPUs (AMD EPYC).", "relaxations with a learned potential, and not DFT (70 atoms): 16 s on one shared H100.", "rev-vdW-DF2 relaxation of a slab, 3 runs (64 to 70 atoms): 21 to 226 s each on 16 vCPUs (AMD EPYC, Intel Xeon).", "rev-vdW-DF2 single point on a slab, with a search for lower electronic states, 3 runs (64 to 70 atoms): 12 to 149 s each on 16 vCPUs (AMD EPYC).", "r²SCAN+rVV10 single point on a slab, with a search for lower electronic states, 2 runs (64 to 70 atoms): 55 to 208 s each on 16 vCPUs (AMD EPYC, Intel Xeon).", "optB88-vdW single point on a slab, with a search for lower electronic states, 2 runs (64 to 70 atoms): 19 to 31 s each on 16 vCPUs (AMD EPYC).", "RPBE single point on a slab, with a search for lower electronic states, 2 runs (64 to 70 atoms): 16 to 25 s each on 16 vCPUs (AMD EPYC).", "rev-vdW-DF2 force constants of an adsorbate by finite differences in the DFT code (70 atoms): 289 s on 16 vCPUs (AMD EPYC)."]}